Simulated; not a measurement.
{"formula": "Eu3B2S6", "space_group": "C2/c", "property": "Mössbauer parameters", "of": {"nucleus": "151Eu"}, "method": {"name": "r²SCAN", "program": "dft", "known_error": "In our tests its isomer shifts missed 26 measured ones by 1.3 mm/s on average, of a range of 14."}, "notes": ["The parameters are for atoms at rest. Velocities are for the γ ray of 21.54 keV. The coupling is eQVzz, for the ground level's tabulated quadrupole moment Q of +903 mb (Stone, IAEA, INDC(NDS)-0833, 2021). A site's number counts its element's sites in the structure's order.", "The isomer shift is against EuF₃, from the density at the nucleus by a straight line that is fitted to the measured shifts of 26 sites. It spreads the shifts of Eu(II) about half as widely again as they are measured. For Eu(III) it has held only in oxides and a fluoride. Beside Cl and Br, r²SCAN left that ion partly divalent, and its shift 4 mm/s too low. We haven't compared this nucleus's calculated couplings with measured ones.", "Spin–orbit coupling is left out, which can move the gradients at and beside Eu. In our tests it moved some heavy elements' by next to nothing, and Bi's in Bi₂Se₃ by over half.", "The gradients are those of the magnetic state, whose order, uneven filling of the orbitals or slight distortion can give a site a gradient or an asymmetry that the structure's symmetry forbids.", "The remaining notes are on the crystal's structure and ground state.", "r²SCAN can make the volume of a compound of divalent Eu 5% too small.", "r²SCAN puts europium's filled 4f states too high, so the real gap may be much wider than r²SCAN's.", "r²SCAN can choose the wrong magnetic order, or give one to a crystal that really has none."], "structure": {"cell": {"a": 10.01, "b": 6.553, "c": 15.227, "beta": 102.5}, "sites": [["Eu", "4e", 0, 0.018, 0.25], ["Eu", "8f", 0.1628, 0.488, 0.5868], ["B", "8f", 0.138, 0.3947, 0.8653], ["S", "8f", 0.0724, 0.1975, 0.9309], ["S", "8f", 0.11, 0.34, 0.3932], ["S", "8f", 0.2227, 0.3037, 0.7787]], "relaxed_in": "r²SCAN", "starting_structure": "a guess, made by putting other elements into another crystal's structure, and relaxing or resizing it with learned potentials"}, "values": {"sites": {"Eu1": {"isomer_shift_mm_per_s": -12.7, "quadrupole_coupling_mm_per_s": 1.51, "Vzz_1e21_V_per_m2": 1.2, "asymmetry": 0.44, "Vzz_axis": "at 69° to its shortest bond (to S)"}, "Eu2": {"isomer_shift_mm_per_s": -12.4, "quadrupole_coupling_mm_per_s": -6.12, "Vzz_1e21_V_per_m2": -4.87, "asymmetry": 0.7, "Vzz_axis": "towards a neighbouring S"}}, "mean_isomer_shift_mm_per_s": -12.5}, "ground_state": {"method": "r²SCAN", "program": "dft", "energy_above_hull_meV_per_atom": 0, "magnetic_order": "ferromagnetic"}, "notes_on_the_results": {"notes": ["No hyperfine field is given, since in our tests at Eu and Gd its contact part was 3 to 8 times the whole measured field."]}, "run_times": {"this_property": ["r²SCAN single point with electric field gradients (22 atoms, 100 k-points, spin-polarised): 2.3 min on 16 vCPUs (Intel Xeon)."]}}